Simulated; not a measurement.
{"material": "amorphous SiO₂/largely crystalline HfO₂ with an oxide layer of 50% Dy and 50% Hg", "family": "dipole layers between amorphous silica and largely crystalline hafnia", "design": {"dopant": "Hg", "codopant": "Dy", "share": 50}, "added_cations_1e14_per_cm2": {"Dy": 3.63, "Hg": 3.63}, "method": "Learned potentials made this structure. NEP89 quenched the two films, and PET-MAD relaxed them, and then, with every mass set to 25 u, melted the middle of the stack at 5000 K, held it at 3200 K for 4.5 ps, cooled it to 1400 K in 9 ps and then to 100 K, and relaxed it. r²SCAN in our DFT code at 500 eV (PAW, Γ point, dipole correction) then relaxed it for up to 12 steps, towards 0.12 eV/Å. Atoms tagged 0 stayed where the potentials put them, and those tagged 2 moved as one body. The undoped stacks' and crystalline oxides' values were calculated beforehand in our DFT code, with the same PAW files. A threshold shift is the vacuum step of a blank, which is the same stack with a layer of HfO₂, less this stack's. The learned potential is poor for open 4f shells, so it melted Y in place of Dy, and only the DFT relaxation tells the two apart. There Dy is trivalent, with its 4f electrons held in the core, so their levels are left out of the gap.", "check_against_measurements": "This method missed its check: for six elements, differences between mean shifts were 0.32 V off, where 0.25 was allowed and predicting no change gives 0.44. That supports a large change's direction, and not its size. The other quantities are unchecked. Measured with Dy alone, in other stacks: about −0.25 V from a 1 nm cap, of which an unknown share reached the interface (Van Elshocht et al., Journal of Vacuum Science and Technology B 27, 209, 2009). No measured shift was compared for Hg.", "limits": "There is no silicon channel, gate metal or fixed charge, and the layer was put at the interface by hand. The potentials have no explicit long-range electrostatics. PET-MAD's energies favour large dipoles more than r²SCAN's do, so it probably exaggerates differences between layers. The slab's free faces can set its gap. The melt's height is fixed by an assumed volume for each oxide, which the added thickness mostly repeats.", "note": "This is one small glass. Its step scatters from glass to glass by 0.6 to 1.2 V, depending on the layer, so only the mean of many is a prediction. A state's shares are as our DFT code divides it among the atoms, and another division would give other shares.", "caution": "Some of these results are doubtful; see the notes after them.", "zero_of_the_shifts": "The blank only adds HfO₂ to HfO₂, which should shift nothing, yet its vacuum step lies 0.26 ± 0.05 V from that of the stack with no layer, for an unknown cause. So the zero of these shifts is unsure by about that much, and those from the blank were mostly more negative than the measured ones.", "r2SCAN": {"vacuum_step_hafnia_less_silica_eV": -1.405, "slab_gap_eV": 2.316, "highest_filled_state_shares": {"Si": 0.0, "O": 0.93, "Hf": 0.03, "Dy": 0.01, "Hg": 0.03}, "lowest_empty_state_shares": {"Si": 0.01, "O": 0.51, "Hf": 0.03, "Dy": 0.01, "Hg": 0.43}, "threshold_shift_V": -0.57, "largest_force_left_eV_per_angstrom": 1.957, "dopants": {"Dy": {"effective_coordination_number": 5.43, "oxygen_bond_angstrom": 2.242, "share_of_its_oxygens_on_Si": 0.5, "share_of_its_oxygens_on_Hf": 0.55}, "Hg": {"effective_coordination_number": 2.38, "oxygen_bond_angstrom": 2.107, "share_of_its_oxygens_on_Si": 0.5, "share_of_its_oxygens_on_Hf": 0.62}}, "Si_O_Si_bridges": 42, "oxygens_on_one_Si": 12, "O_O_bonds": 0}, "structure_from_the_learned_potentials": {"cell_angstrom": [10.5, 10.5, 29.0], "elements": "Si Si O O O Si O Si Si O O Si O O Si O O O O O O Si O O Si Si Si Si O O O Si O O O O Si O Si O O O O O Si O O O Si O O Si O Si O O Si O O O Si O Si O O O O O Si O Si O O O O Hf O Hf O Hf O O Hf O Hf Hf O O Hf O O O Hf O Hf O Hf O O O Hf O Hf O Hf Hf O Hf O O O O O O O O O O O O Hf O O O O Hf Hf O O Hf O O O Hf Hf Hf O Hf O O Hf O O O O O Dy O Dy Hg Hg O O O Dy O Dy Hg O Hg O O", "tags": "011011000100011110110110101111011001110111111100100100111010000011000100212111112222122221121212211111221112212111212121221212121222212221112211111111111111111111", "positions_angstrom": [[5.265, 9.789, 6.1], [7.433, 5.87, 9.108], [1.548, 3.33, 16.299], [4.364, 3.748, 6.505], [8.592, 5.529, 10.23], [3.057, 6.172, 13.717], [2.082, 4.79, 7.155], [4.171, 7.804, 8.113], [0.012, 1.104, 6.827], [4.947, 9.175, 11.124], [4.382, 6.175, 7.833], [0.307, 8.926, 5.835], [2.952, 1.602, 7.31], [10.408, 3.87, 11.222], [1.082, 7.517, 11.652], [9.175, 7.689, 14.353], [7.444, 8.374, 11.655], [5.263, 8.869, 7.477], [10.406, 5.486, 15.519], [8.915, 2.922, 13.265], [6.665, 4.502, 8.625], [5.597, 0.709, 14.882], [1.806, 2.914, 9.064], [0.81, 10.486, 5.938], [10.059, 3.94, 12.809], [8.231, 9.89, 6.072], [1.091, 4.448, 15.212], [8.95, 8.895, 11.153], [5.492, 6.592, 11.947], [2.109, 8.77, 11.296], [0.596, 0.721, 8.325], [6.022, 7.837, 11.062], [9.599, 5.473, 13.047], [3.448, 6.298, 5.464], [4.139, 8.991, 5.174], [8.957, 10.463, 11.336], [3.38, 9.322, 10.444], [7.047, 2.513, 10.361], [2.056, 1.378, 8.643], [8.735, 3.053, 16.323], [9.235, 8.351, 9.64], [1.806, 6.914, 12.997], [6.404, 7.083, 9.629], [5.209, 4.501, 16.135], [10.172, 5.09, 10.156], [3.641, 5.064, 12.706], [1.498, 8.148, 5.044], [10.365, 4.466, 8.632], [9.258, 6.104, 14.51], [6.758, 9.815, 5.413], [2.825, 8.132, 7.255], [5.985, 3.363, 9.572], [8.307, 6.558, 7.924], [2.994, 7.885, 5.647], [6.576, 1.391, 13.806], [2.907, 0.244, 9.667], [5.148, 4.957, 12.053], [8.932, 0.849, 6.464], [3.642, 7.984, 9.571], [9.318, 9.075, 5.146], [3.603, 5.219, 6.725], [0.397, 2.699, 6.716], [4.455, 2.186, 7.111], [5.073, 0.924, 6.274], [5.009, 4.225, 10.586], [0.733, 6.311, 10.56], [5.297, 2.321, 8.51], [10.45, 8.149, 7.254], [1.056, 3.74, 7.825], [6.019, 9.748, 15.32], [9.045, 8.014, 8.083], [8.076, 9.159, 7.505], [1.839, 5.59, 23.896], [3.612, 9.77, 18.272], [8.834, 5.59, 23.893], [1.793, 8.479, 18.545], [0.135, 7.308, 18.312], [3.552, 5.84, 19.804], [0.065, 4.527, 18.365], [7.09, 0.615, 19.803], [8.828, 2.78, 23.952], [1.833, 0.339, 23.902], [0.086, 1.631, 23.53], [0.09, 0.378, 21.947], [8.827, 3.161, 18.428], [8.841, 9.469, 22.433], [8.839, 0.341, 23.904], [0.085, 3.104, 22.144], [3.587, 6.88, 23.528], [8.891, 9.754, 20.31], [5.452, 6.965, 19.784], [5.336, 8.03, 23.955], [7.055, 5.636, 19.861], [5.332, 0.339, 23.889], [8.991, 8.578, 18.532], [7.094, 0.372, 21.946], [1.837, 4.217, 22.425], [8.828, 4.471, 20.313], [3.397, 4.721, 18.095], [1.888, 4.468, 20.266], [4.138, 6.082, 16.489], [5.23, 9.68, 20.335], [8.832, 4.215, 22.427], [7.072, 5.626, 21.946], [0.031, 5.894, 19.777], [3.564, 0.663, 19.79], [5.522, 1.908, 16.032], [5.33, 4.219, 22.429], [1.839, 2.782, 23.953], [0.127, 9.831, 18.32], [1.837, 8.032, 23.954], [0.87, 3.703, 13.778], [1.852, 9.722, 20.256], [5.313, 1.665, 19.924], [7.091, 8.35, 22.143], [7.222, 1.864, 18.223], [5.332, 5.588, 23.907], [5.684, 7.292, 16.924], [3.574, 0.37, 21.941], [8.852, 1.768, 20.057], [5.337, 9.461, 22.425], [5.329, 2.78, 23.953], [1.854, 6.989, 20.059], [3.588, 8.346, 22.136], [7.019, 9.514, 18.507], [3.582, 1.63, 23.522], [1.736, 3.221, 18.589], [3.584, 3.094, 22.128], [5.266, 4.471, 20.253], [7.086, 6.879, 23.53], [0.09, 8.35, 22.133], [0.091, 5.627, 21.941], [7.079, 3.1, 22.134], [0.08, 0.676, 19.842], [0.089, 6.883, 23.524], [1.838, 9.468, 22.427], [3.591, 5.623, 21.944], [5.237, 8.548, 18.562], [1.824, 1.791, 20.109], [3.989, 0.636, 14.38], [7.082, 1.633, 23.524], [8.842, 8.03, 23.956], [3.374, 2.03, 18.144], [4.145, 7.012, 14.579], [7.777, 5.678, 14.998], [2.465, 5.367, 15.071], [7.038, 7.858, 15.27], [10.182, 8.228, 11.987], [5.388, 3.117, 18.189], [9.69, 1.273, 15.765], [10.302, 9.294, 15.351], [6.142, 4.161, 12.988], [7.206, 4.524, 18.251], [8.457, 8.364, 16.708], [7.774, 1.568, 12.031], [1.802, 8.431, 16.369], [6.979, 3.593, 14.922], [3.419, 2.498, 15.707], [0.109, 2.009, 18.248], [2.99, 9.671, 15.384], [3.485, 7.225, 18.175], [8.598, 6.959, 19.716]]}, "structure_after_r2SCAN": {"cell_angstrom": [10.5, 10.5, 29.0], "elements": "Si Si O O O Si O Si Si O O Si O O Si O O O O O O Si O O Si Si Si Si O O O Si O O O O Si O Si O O O O O Si O O O Si O O Si O Si O O Si O O O Si O Si O O O O O Si O Si O O O O Hf O Hf O Hf O O Hf O Hf Hf O O Hf O O O Hf O Hf O Hf O O O Hf O Hf O Hf Hf O Hf O O O O O O O O O O O O Hf O O O O Hf Hf O O Hf O O O Hf Hf Hf O Hf O O Hf O O O O O Dy O Dy Hg Hg O O O Dy O Dy Hg O Hg O O", "tags": "011011000100011110110110101111011001110111111100100100111010000011000100212111112222122221121212211111221112212111212121221212121222212221112211111111111111111111", "positions_angstrom": [[5.265, 9.789, 6.1], [7.406, 5.88, 9.094], [1.006, 3.356, 16.261], [4.364, 3.748, 6.505], [8.543, 5.554, 10.224], [2.801, 6.09, 13.684], [2.082, 4.79, 7.155], [4.171, 7.804, 8.113], [0.012, 1.104, 6.827], [4.843, 9.134, 11.186], [4.382, 6.175, 7.833], [0.307, 8.926, 5.835], [2.952, 1.602, 7.31], [10.265, 3.86, 11.204], [0.957, 7.525, 11.617], [8.323, 7.379, 14.23], [7.328, 8.378, 11.61], [5.263, 8.869, 7.477], [9.879, 5.446, 15.409], [8.772, 2.45, 13.057], [6.665, 4.502, 8.625], [4.96, 0.526, 14.644], [1.809, 2.914, 9.064], [0.81, 10.486, 5.938], [9.689, 3.698, 12.718], [8.231, 9.89, 6.072], [0.624, 4.456, 15.134], [8.857, 8.848, 11.139], [5.415, 6.547, 12.0], [1.975, 8.763, 11.224], [0.596, 0.721, 8.325], [5.919, 7.788, 11.059], [8.86, 5.071, 13.059], [3.448, 6.298, 5.464], [4.139, 8.991, 5.174], [8.877, 10.407, 11.316], [3.3, 9.312, 10.444], [6.943, 2.578, 10.456], [2.056, 1.378, 8.643], [8.069, 2.579, 16.222], [9.227, 8.315, 9.648], [1.642, 6.982, 13.006], [6.324, 7.047, 9.632], [4.571, 4.28, 16.15], [10.102, 5.069, 10.142], [3.387, 5.069, 12.595], [1.498, 8.148, 5.044], [10.365, 4.466, 8.632], [8.542, 5.791, 14.469], [6.758, 9.815, 5.413], [2.825, 8.132, 7.255], [5.936, 3.394, 9.569], [8.307, 6.558, 7.924], [2.994, 7.885, 5.647], [6.161, 1.178, 13.798], [2.891, 0.244, 9.678], [4.938, 4.924, 12.016], [8.932, 0.849, 6.464], [3.62, 7.986, 9.568], [9.318, 9.075, 5.146], [3.603, 5.219, 6.725], [0.397, 2.699, 6.716], [4.455, 2.186, 7.111], [5.073, 0.924, 6.274], [4.897, 4.274, 10.517], [0.654, 6.293, 10.568], [5.297, 2.321, 8.51], [10.45, 8.149, 7.254], [1.056, 3.74, 7.825], [5.219, 9.548, 15.155], [9.045, 8.014, 8.083], [8.076, 9.159, 7.505], [1.098, 5.552, 23.808], [2.875, 9.741, 18.21], [8.094, 5.552, 23.804], [1.098, 8.486, 18.469], [-0.613, 7.346, 18.113], [2.823, 5.83, 19.751], [-0.68, 4.508, 18.256], [6.326, 0.548, 19.74], [8.087, 2.742, 23.864], [1.092, 0.301, 23.814], [-0.655, 1.593, 23.442], [-0.652, 0.34, 21.858], [8.102, 3.071, 18.4], [8.1, 9.431, 22.344], [8.098, 0.303, 23.815], [-0.656, 3.066, 22.055], [2.846, 6.841, 23.44], [8.18, 9.686, 20.168], [4.684, 6.929, 19.73], [4.595, 7.991, 23.867], [6.32, 5.602, 19.77], [4.591, 0.301, 23.8], [8.225, 8.626, 18.412], [6.353, 0.334, 21.858], [1.096, 4.179, 22.336], [8.107, 4.463, 20.215], [2.762, 4.69, 18.055], [1.154, 4.469, 20.157], [3.62, 5.935, 16.527], [4.525, 9.65, 20.224], [8.091, 4.177, 22.338], [6.332, 5.588, 21.858], [-0.727, 5.883, 19.639], [2.833, 0.638, 19.734], [4.744, 1.673, 15.835], [4.588, 4.181, 22.34], [1.098, 2.744, 23.864], [-0.604, 9.863, 18.172], [1.096, 7.994, 23.866], [0.504, 3.718, 13.715], [1.088, 9.694, 20.149], [4.586, 1.64, 19.918], [6.35, 8.312, 22.055], [6.459, 1.799, 18.157], [4.591, 5.549, 23.818], [5.188, 7.131, 16.984], [2.834, 0.332, 21.852], [8.124, 1.724, 19.983], [4.596, 9.423, 22.337], [4.588, 2.742, 23.864], [1.102, 6.986, 19.899], [2.847, 8.308, 22.047], [6.292, 9.462, 18.38], [2.84, 1.592, 23.434], [1.029, 3.202, 18.518], [2.843, 3.056, 22.039], [4.545, 4.44, 20.15], [6.345, 6.841, 23.442], [-0.652, 8.312, 22.045], [-0.65, 5.589, 21.853], [6.338, 3.062, 22.045], [-0.624, 0.658, 19.781], [-0.652, 6.845, 23.436], [1.097, 9.43, 22.338], [2.85, 5.585, 21.856], [4.507, 8.517, 18.496], [1.097, 1.777, 20.055], [3.471, 0.529, 13.872], [6.341, 1.595, 23.436], [8.101, 7.991, 23.867], [2.666, 1.997, 18.12], [3.958, 6.805, 14.587], [7.155, 5.398, 15.177], [2.02, 5.384, 15.013], [6.221, 7.658, 15.144], [10.034, 8.155, 12.05], [4.654, 3.088, 18.235], [8.298, 0.489, 16.251], [9.925, 8.331, 15.346], [5.778, 4.042, 13.02], [6.516, 4.446, 18.179], [7.803, 8.959, 16.374], [7.416, 1.274, 11.982], [1.253, 8.639, 16.183], [6.293, 3.348, 14.987], [2.753, 2.315, 15.674], [-0.587, 1.99, 18.188], [2.436, 9.735, 15.007], [2.785, 7.217, 18.017], [7.83, 6.936, 19.472]]}, "notes_on_the_results": {"known_limit": "Where our DFT code holds a lanthanide's 4f shell in the core, it uses pslibrary's PAW files with an added f projector. That projector was set by agreement with VASP, so a repeat in VASP isn't wholly independent. "}, "run_times": ["melt and quench of 2 cells with the learned potential PET-MAD, 64 runs (162 atoms): 2,277 to 5,205 s each on 4 vCPUs (AMD EPYC, Intel Xeon).", "r²SCAN relaxation in our DFT code, 122 runs (162 atoms): 187 to 1,549 s each on 16 vCPUs (AMD EPYC, Intel Xeon).", "HSE06 single point in our DFT code, 3 runs (162 atoms): 560 to 1,473 s each on 16 vCPUs (AMD EPYC, Intel Xeon)."]}